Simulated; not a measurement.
{"formula": "Sc4ZrN4", "space_group": "I4/m", "property": "orbital make-up of the electronic states", "method": {"name": "r²SCAN, with Löwdin's projections of the states", "program": "our DFT code", "known_error": "In our tests on 61 crystals, our DFT code and VASP agreed within 0.05 eV on a centre and 1 point on a share nine times in ten, but another choice of orbitals often changes a share by 10 to 60% of itself, and typically moves a centre by 0.1 eV, or by 0.3 for an early metal's d and 0.7 for a metal's p."}, "notes": ["Our DFT code projects the states on free atoms' orbitals, made orthogonal by Löwdin's method, and our own script averages over energy, so counts and shares are approximate.", "A shell's centre is the mean energy of the middle 80% of its filled states, over all its element's atoms, and its marks are the means around their 10% and 90% points. Its count includes its share of the bonds, so a formally empty shell has one too.", "What a shell has below the lowest energy that is counted, as in the 2s bands of N, O and F, is left out, so its count can be short.", "Energies are from the Fermi level, and states are counted down to −12 eV. A shell may have gaps between its marks, so its centre is a mean and needn't be a level. Weight in a distant band can pull a mark far out, and the centre too.", "Densities of states are of both spins, and are converged to about 5%, except beside narrow peaks and in dips. Those at the Fermi level are averaged over about 0.1 eV, so beside a steep edge they take in its tail.", "The rest of the states lies in shells that aren't named, such as most elements' outer s, or in no orbital, as between the atoms. Most metals' empty p shells aren't projected on, so their neighbours' counts and shares take in part of that weight.", "The d shell of Sc is wide enough to take in part of the neighbours' states, so its weight in the filled states and at the Fermi level can be too high."], "structure": {"cell": {"a": 7.193, "c": 4.499}, "sites": [["Sc", "8h", 0.1865, 0.3908, 0], ["Zr", "2a", 0, 0, 0], ["N", "8h", 0.0983, 0.7033, 0]], "relaxed_in": "r²SCAN", "starting_structure": "a calculated one from the Alexandria database"}, "values": {"filled_shells": {"Sc 3d": {"electrons_per_atom": 1.6, "centre_eV": -3.26, "lower_mark_eV": -5.4, "upper_mark_eV": -0.4}, "Zr 4d": {"electrons_per_atom": 2.5, "centre_eV": -2.95, "lower_mark_eV": -5.4, "upper_mark_eV": -0.3}, "N 2p": {"electrons_per_atom": 4.2, "centre_eV": -4.19, "lower_mark_eV": -5.5, "upper_mark_eV": -3.2}}, "states_at_the_fermi_level_per_eV_per_atom": 0.27, "mean_states_per_eV_per_atom_in_ranges_from_the_fermi_level": {"−1.5 to 0 eV": 0.22, "−0.3 to 0 eV": 0.28, "0 to 0.3 eV": 0.41, "0 to 1.5 eV": 0.4}, "shares_at_the_fermi_level_percent": {"Sc 3d": 59, "Zr 4d": 30, "N 2p": 8, "the rest": 3}, "states_at_the_fermi_level_per_eV_per_atom_of_its_element": {"Sc 3d": 0.35, "Zr 4d": 0.72, "N 2p": 0.048}}, "ground_state": {"method": "r²SCAN", "program": "our DFT code", "energy_above_hull_meV_per_atom": 52, "magnetic_order": "none"}, "notes_on_the_results": {"notes": ["Within 1.5 eV of the Fermi level the density of states, per eV and atom and averaged over about 0.1 eV, is highest (0.54) at +0.85 eV. Within 1.5 eV of the Fermi level it is lowest (0.11) at −1.35 eV."]}, "run_times": {"this_property": ["Our DFT code, r²SCAN single point with density of states (9 atoms, 9×9×9 k-mesh, 17×17×17 k-mesh for the density of states): 19 s on 16 vCPUs (AMD EPYC)."]}}